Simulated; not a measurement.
{"formula": "Pb2As3O6Br", "space_group": "P2_1/m", "property": "elastic stiffness", "method": {"name": "r²SCAN, from the stresses under strains of about 1% with the atoms relaxed, at 0 K", "program": "dft", "known_error": "In our tests of r²SCAN on semiconductors and insulators without moments, the bulk modulus was typically 6% from the measured one (167 crystals), and the shear modulus 4%, mostly too high (57)."}, "notes": ["The constants are the independent ones, in Voigt's notation, with x along a and y in the plane of a and b.", "The first three moduli are a polycrystal's, as Hill's means of Reuss's and Voigt's bounds, and they give the sound speeds and the Debye temperature. The hydrostatic bulk modulus is a single crystal's, in the limit of zero pressure. The minimum conductivity is Cahill's estimate of what vibrations alone would carry in the same solid fully disordered, at high temperature, and isn't the crystal's.", "An elastically stable crystal can still have unstable vibrations.", "The values leave out spin–orbit coupling.", "The remaining notes are on the crystal's structure and ground state.", "The gap in r²SCAN is typically 20 to 30% too narrow, by our tests.", "With spin–orbit coupling a gap in r²SCAN is usually too narrow, so it needn't be nearer the real one than the gap without."], "caution": "Some of these results are doubtful; see the notes after them.", "values": {"bulk_modulus_GPa": 28.5, "shear_modulus_GPa": 13.4, "young_modulus_GPa": 34.8, "poisson_ratio": 0.3, "elastically_stable": true, "elastic_constants_GPa": {"C11": 45.7, "C12": 15.5, "C13": 17.8, "C22": 111, "C23": 15.5, "C33": 34.7, "C44": 8.3, "C55": 9.2, "C66": 13.3, "C15": -4.4, "C25": -1.7, "C35": -4.7, "C46": -2.1}, "density_g_per_cm3": 5.87, "hydrostatic_bulk_modulus_GPa": 24.8, "bulk_modulus_bounds_GPa": [24.8, 32.1], "shear_modulus_bounds_GPa": [11.2, 15.7], "universal_anisotropy_index": 2.3, "bulk_over_shear_modulus": 2.12, "young_moduli_along_x_y_z_GPa": [35.5, 103, 25.9], "linear_compressibilities_along_x_y_z_per_TPa": [13.5, 4.26, 22.6], "longitudinal_sound_speed_km_per_s": 2.81, "transverse_sound_speed_km_per_s": 1.51, "mean_sound_speed_km_per_s": 1.69, "debye_temperature_K": 188, "minimum_lattice_thermal_conductivity_W_per_m_K": 0.45}, "structure": {"cell": {"a": 8.344, "b": 5.378, "c": 10.776, "beta": 107.48}, "sites": [["Pb", "2e", 0.0315, 0.25, 0.221], ["Pb", "2e", 0.157, 0.25, 0.6076], ["As", "2e", 0.6002, 0.25, 0.1845], ["As", "2e", 0.6037, 0.25, 0.8352], ["As", "2e", 0.7346, 0.25, 0.5831], ["O", "2e", 0.7655, 0.25, 0.7597], ["O", "2e", 0.7998, 0.25, 0.2977], ["O", "4f", 0.1185, 0.509, 0.4087], ["O", "4f", 0.4809, 0.0032, 0.7368], ["Br", "2e", 0.1919, 0.25, 0.9236]], "relaxed_in": "r²SCAN", "starting_structure": "a calculated one from the Materials Project"}, "ground_state": {"method": "r²SCAN", "program": "dft", "energy_above_hull_meV_per_atom": 0, "magnetic_order": "none"}, "notes_on_the_results": {"notes": ["The crystal is so anisotropic that its polycrystal's shear modulus, and what follows from that, is only a rough guide."]}, "run_times": {"this_property": ["r²SCAN relaxation in a fixed cell for the elastic constants, 9 runs (24 atoms, 50 k-points): from 10 s (1 step) to 53 s (8 steps) on 16 vCPUs (AMD EPYC), summing to 5.6 min."]}}